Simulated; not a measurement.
{"series": "Crystals of Al with 3 ligands bound by 1 Cl, 1 ligand bound by 1 P", "what_changes": "the ligands, or the crystal's form", "about": "These values are gathered from the members' own records, and the series may have further members that aren't given here. A pair of members is compared in the methods that have both. The methods disagree on it if two put it in opposite orders, each by more than any stated margin, and it's otherwise too close to tell if one is within that margin. Signs are counted likewise. A percentage is null where the mean size is within the margin. Agreement between methods doesn't show that they're right.", "quantities": [{"quantity": "the static energy of sublimation, in kJ/mol", "methods_and_checks": ["Plane-wave PAW DFT in VASP 6.6.1, at 520 eV, without spin–orbit coupling. rev-vdW-DF2 relaxed the crystal, with its cell and in its starting symmetry unless a mode at Γ proved clearly unstable, and the free molecule. r²SCAN-D4, r²SCAN+rVV10 and, in all but the dearest crystals, PBE0-D4 are single points on those structures. The compound is taken to stay this crystal and to evaporate whole: melting, other crystal forms, the loss of a ligand and decomposition weren't calculated, so a value doesn't show that it can be sublimed. In a check against measurements, rev-vdW-DF2 met our marks for enthalpies and temperatures, but missed our mark for changes between like compounds. They're mostly halides, carbonyls, cyclopentadienyls and β-diketonates, with no amide or alkoxide. Some vibrations, single points and gases' shapes were redone after its first scores. On 69 measured crystals the enthalpy's mean error was 13% in rev-vdW-DF2, 13% in r²SCAN-D4, 19% in r²SCAN+rVV10 and 11% in PBE0-D4, with biases of +8%, +3%, +17% and +3%. Part of that is the measurements', as two of one compound differ by 13% on average, in the 39 that have several. In rev-vdW-DF2 the change between 92 like pairs was off by 14 kJ/mol (81% of its mean size), with the right sign in 40 of the 53 changes of 10 kJ/mol or more. On 29, the kelvins at which a measured pressure is reached were off by 8%, 12%, 8% and 12%, in that order of methods, and the pressures by a mean 1.0, 1.6, 1.0 and 1.7 powers of ten. For the 16 metal-organics, hypothetical packings included, log10 of the calculated pressure over the measured one averaged +1.2, +1.9, +0.1 and +2.4, and 9 M(acac)3's entropies of sublimation were 12 to 20% too high, which r²SCAN+rVV10's high enthalpies offset. Hypothetical packings were off by 24% in 25 enthalpies and 15% in 6 temperatures, in rev-vdW-DF2. The worst temperature, ZrBr4's, was off by -44%."], "members": [{"member": "Al(PMe3)Cl3 (PMe3 is CP(C)C) in P2_1/m, COD 7031945", "rev-vdW-DF2": 108.5, "r²SCAN-D4": 99.3, "r²SCAN+rVV10": 107.7, "PBE0-D4": 105.2}, {"member": "Al(PEt3)Cl3 (PEt3 is CCP(CC)CC) in P2_1/c, hypothetical, packed as its analogue in COD 4318452", "rev-vdW-DF2": 113.9, "r²SCAN-D4": 102.6, "r²SCAN+rVV10": 112.5, "PBE0-D4": 105.8}], "agreement": {"margin": 2.0, "all methods": {"on_each_member's_sign": {"agree": 2, "disagree": 0}, "on_each_pair's_order": {"agree": 0, "disagree": 0, "too_close_to_tell": 1}}, "r²SCAN-D4 against rev-vdW-DF2": {"on_each_member's_sign": {"agree": 2, "disagree": 0}, "on_each_pair's_order": {"agree": 1, "disagree": 0}, "mean_difference": -10.3, "mean_absolute_difference_as_percent_of_the_mean_size": 9.2, "mean_absolute_difference_in_changes_between_members_as_percent_of_their_mean_size": 38.9}, "r²SCAN+rVV10 against rev-vdW-DF2": {"on_each_member's_sign": {"agree": 2, "disagree": 0}, "on_each_pair's_order": {"agree": 1, "disagree": 0}, "mean_difference": -1.1, "mean_absolute_difference_as_percent_of_the_mean_size": 1.0, "mean_absolute_difference_in_changes_between_members_as_percent_of_their_mean_size": 11.1}, "PBE0-D4 against rev-vdW-DF2": {"on_each_member's_sign": {"agree": 2, "disagree": 0}, "on_each_pair's_order": {"agree": 0, "disagree": 0, "too_close_to_tell": 1}, "mean_difference": -5.7, "mean_absolute_difference_as_percent_of_the_mean_size": 5.1, "mean_absolute_difference_in_changes_between_members_as_percent_of_their_mean_size": 88.9}}}]}